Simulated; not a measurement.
{"formula": "Hg2IrF6", "space_group": "P4_2/mnm", "property": "band gap", "method": {"name": "HSE06, without phonons or spin–orbit coupling", "program": "dft", "known_error": "In our one test on a magnet of a 4d or 5d metal HSE06's gap was about 2 eV wider than the measured one, and in 44 magnetic insulators of 3d metals it missed by 0.7 eV on average."}, "notes": ["Spin–orbit coupling, which is left out, may change this gap.", "An atomic sphere holds only a third to three quarters of a 4d or 5d ion's spin.", "The remaining notes are on the crystal's structure and ground state.", "The magnetic orders were compared without spin–orbit coupling, which is strong on Ir, and can change which is lowest.", "r²SCAN+rVV10 can choose the wrong magnetic order, or give one to a crystal that really has none."], "caution": "The crystal's structure or ground state is in some doubt; see the notes after the results.", "values": {"band_gap_eV": 1.92, "gap_type": "direct", "valence_top_at": "Γ", "conduction_bottom_at": "Γ", "least_direct_gap_eV": 1.92, "band_gap_with_spin_orbit_eV": null, "sizes_of_the_largest_moments_within_atomic_spheres_μB": {"Ir": 0.53}}, "structure": {"cell": {"a": 6.093, "c": 9.493}, "sites": [["Hg", "4e", 0, 0, 0.3658], ["Ir", "2a", 0, 0, 0], ["F", "4f", 0.221, 0.221, 0], ["F", "8j", 0.3518, 0.3518, 0.344]], "relaxed_in": "r²SCAN+rVV10", "starting_structure": "a calculated one from the Alexandria database"}, "ground_state": {"method": "r²SCAN+rVV10", "program": "dft", "energy_above_hull_meV_per_atom": 82, "band_gap_eV": 0.44, "band_gap_with_spin_orbit_eV": 0.51, "magnetic_order": "ferromagnetic", "kind_of_order_is_decided_in_this_method": false}, "notes_on_the_results": {"notes": ["Both edges belong to the minority spin.", "HSE06 with spin–orbit coupling isn't set up here for magnets. The change that the coupling makes in r²SCAN+rVV10 would leave a gap of 1.99 eV, but what it does to this partly filled shell there needn't hold in HSE06.", "The remaining notes are on the crystal's structure and ground state.", "The magnetic order is undecided, since the lowest states are too close to rank with confidence."]}, "run_times": {"this_property": ["HSE06 single point with band energies (18 atoms, 32 k-points, bands at 1 k-point, spin-polarised): 52 s on 16 vCPUs (Intel Xeon)."]}}